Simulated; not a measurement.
{"formula": "Hf2MnGa6", "space_group": "C2/m", "property": "orbital make-up of the electronic states", "method": {"name": "r²SCAN, with Löwdin's projections of the states", "program": "our DFT code", "known_error": "In our tests on 61 crystals, our DFT code and VASP agreed within 0.05 eV on a centre and 1 point on a share nine times in ten, but another choice of orbitals often changes a share by 10 to 60% of itself, and typically moves a centre by 0.1 eV, or by 0.3 for an early metal's d and 0.7 for a metal's p."}, "notes": ["Our DFT code projects the states on free atoms' orbitals, made orthogonal by Löwdin's method, and our own script averages over energy, so counts and shares are approximate.", "A shell's centre is the mean energy of the middle 80% of its filled states, over all its element's atoms, and its marks are the means around their 10% and 90% points. Its count includes its share of the bonds, so a formally empty shell has one too.", "Energies are from the Fermi level, and states are counted down to −12 eV, or −17 for Hf 5d, Ga 4s and Ga 4p. A shell may have gaps between its marks, so its centre is a mean and needn't be a level. Weight in a distant band can pull a mark far out, and the centre too.", "Densities of states are of both spins, and are converged to about 5%, except beside narrow peaks and in dips. Those at the Fermi level are averaged over about 0.1 eV, so beside a steep edge they take in its tail.", "The rest of the states lies in shells that aren't named, such as most elements' outer s, or in no orbital, as between the atoms. Most metals' empty p shells aren't projected on, so their neighbours' counts and shares take in part of that weight.", "These states are calculated without spin–orbit coupling, which would split Hf 5d.", "The remaining notes are on the crystal's structure and ground state.", "r²SCAN can give a metal moments that are too large, or that the real one lacks, and can choose the wrong order."], "values": {"filled_shells": {"Hf 5d": {"electrons_per_atom": 3.1, "centre_eV": -2.39, "lower_mark_eV": -6.6, "upper_mark_eV": -0.4}, "Mn 3d": {"electrons_per_atom": 5.8, "centre_eV": -2.51, "lower_mark_eV": -4.1, "upper_mark_eV": -0.7}, "Ga 4s": {"electrons_per_atom": 1.0, "centre_eV": -6.86, "lower_mark_eV": -10.6, "upper_mark_eV": -2.7}, "Ga 4p": {"electrons_per_atom": 2.2, "centre_eV": -3.86, "lower_mark_eV": -8.8, "upper_mark_eV": -1.0}}, "states_at_the_fermi_level_per_eV_per_atom": 0.34, "mean_states_per_eV_per_atom_in_ranges_from_the_fermi_level": {"−1.5 to 0 eV": 0.47, "−0.3 to 0 eV": 0.39, "0 to 0.3 eV": 0.34, "0 to 1.5 eV": 0.37}, "shares_at_the_fermi_level_percent": {"Hf 5d": 39, "Ga 4p": 27, "Mn 3d": 23, "Ga 4s": 6, "the rest": 4}, "states_at_the_fermi_level_per_eV_per_atom_of_its_element": {"Hf 5d": 0.6, "Mn 3d": 0.72, "Ga 4s": 0.033, "Ga 4p": 0.14}}, "structure": {"cell": {"a": 10.341, "b": 5.367, "c": 5.487, "beta": 99.78}, "sites": [["Hf", "4i", 0.363, 0, 0.1505], ["Mn", "2a", 0, 0, 0], ["Ga", "4i", 0.1632, 0, 0.7297], ["Ga", "8j", 0.1196, 0.2629, 0.3341]], "relaxed_in": "r²SCAN", "starting_structure": "a calculated one from the Alexandria database"}, "ground_state": {"method": "r²SCAN", "program": "our DFT code", "energy_above_hull_meV_per_atom": 90, "magnetic_order": "ferromagnetic"}, "notes_on_the_results": {"notes": ["Within 1.5 eV of the Fermi level the density of states, per eV and atom and averaged over about 0.1 eV, is highest (0.64) at the upper end of that range. Within 1.5 eV of the Fermi level it is lowest (0.28) at +0.55 eV."]}, "run_times": {"this_property": ["Our DFT code, r²SCAN single point with density of states (9 atoms, 448 k-points, 2,352-point k-mesh for the density of states, spin-polarised): 80 s on 16 vCPUs (AMD EPYC)."]}}